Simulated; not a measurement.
{"formula": "NaAgTcCl6", "space_group": "P-31c", "property": "magnetic ground state among collinear orders", "method": {"name": "r²SCAN", "program": "dft", "known_error": "On insulators without a U in our tests, it told rightly whether a magnet has a net moment or is an antiferromagnet in 124 of 135, missed measured ordered moments by 0.4 μB on average, and gave an order to 9 of 22 that really have none. Its competing phases and elements may have used any of our builds. Put on one zero, their energies agreed within 0.13 meV per atom in nine of ten, but about one magnetic run in fifty ended in another state."}, "notes": ["The moments are spins alone, and a site's is that within a sphere whose radius is about 0.4 of its atom's shortest bond. That holds only a third to three quarters of a 4d or 5d ion's spin."], "caution": "Some of these results are doubtful; see the notes after them.", "values": {"magnetic_order": "antiferromagnetic", "kind_of_order_is_decided_in_this_method": true, "net_moment_μB_per_formula_unit": 0.0, "site_moments_μB": {"Tc": [2.06, -2.06], "Cl": [0.05, -0.05]}, "list_of_orders": [{"order": "the ground state's order (spins opposed in 2/3 of the Tc–Tc pairs at 6.59 Å and 1/3 at 6.87 Å)", "energy_meV_per_magnetic_atom": -3.8}, {"order": "spins opposed in 2/3 of the Tc–Tc pairs at 6.59 Å and half at 6.87 Å", "energy_meV_per_magnetic_atom": -3.7}, {"order": "spins opposed in 2/3 of the Tc–Tc pairs at 6.59 Å and 2/3 at 6.87 Å", "energy_meV_per_magnetic_atom": -3.6}, {"order": "spins opposed in none of the Tc–Tc pairs at 6.59 Å and all at 6.87 Å", "energy_meV_per_magnetic_atom": -1.0}, {"order": "parallel spins", "energy_meV_per_magnetic_atom": 0}]}, "structure": {"cell": {"a": 6.592, "c": 11.436}, "sites": [["Na", "2c", "1/3", "2/3", 0.25], ["Ag", "2b", 0, 0, 0], ["Tc", "2d", "2/3", "1/3", 0.25], ["Cl", "12i", 0.0421, 0.3719, 0.6294]], "relaxed_in": "r²SCAN", "starting_structure": "a calculated one from the Alexandria database"}, "ground_state": {"method": "r²SCAN", "program": "dft", "energy_above_hull_meV_per_atom": 14}, "notes_on_the_results": {"notes": ["By their coarse meshes of k-points, the list's energies can be several meV off.", "Spins are opposed in 2/3 of the Tc–Tc pairs at 6.59 Å and in 1/3 at 6.87 Å. The spins form (100) layers 1.9 to 3.8 Å apart, two up and two down. With its spins parallel, the net moment is 3.00 μB per formula unit, which counts the spin outside the spheres too.", "This is the lowest state found from seven collinear starts. The list's distances and energies, per Tc, are from rougher runs with fewer k-points, on the structure relaxed from parallel spins. With the full k-points, and relaxed only where that promised a gain, this state lies 3.7 meV per Tc below parallel spins. Relaxing this order promised next to no gain, so its structure is the one to which the parallel start relaxed. The list leaves out further states, from −0.5 up.", "Without a U, the gap in r²SCAN of a compound with moments on an open d shell can be several times too narrow."]}}